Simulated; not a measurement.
{"formula": "Nb3GaCN", "space_group": "P-3m1", "property": "optical response and colour of a metal", "method": {"name": "r²SCAN", "program": "dft", "known_error": "In our tests on 21 metals, its reflectance near 633 nm missed the measured one by 4 percentage points in the median, but by 19 to 28 in copper, TiN and AuAl₂, and in an earlier test by 38 in VN."}, "notes": ["The spectrum is that of independent particles, without local fields or spin–orbit coupling. The free electrons' damping isn't calculated, but taken as 0.1 eV. The transitions between bands are smeared by 0.1 eV, and their lifetimes, which would smooth peaks and dips, are left out.", "A reflectance is a flat surface's at normal incidence, and the colour is that of its mirror reflection in daylight. They and ε are means over polarisations. The film is free-standing and has that mean ε, and the sunlight is AM1.5G. The sphere is far smaller than the wavelength, and a value for a range is a mean over photon energy.", "The lowest plasmon is taken as the first energy at which ε₁ rises through zero with an ε₂ under 2, or under 5 if that zero is sharp. The strongest peak of energy loss can lie far higher. Over 8 eV ε₁ often grazes zero, so the plasmon can be many eV wide, and another zero could have counted. Its energy hasn't been tested against measurement."], "structure": {"cell": {"a": 3.112, "c": 18.849}, "sites": [["Nb", "1a", 0, 0, 0], ["Nb", "1b", 0, 0, 0.5], ["Nb", "2d", "1/3", "2/3", 0.1319], ["Nb", "2d", "1/3", "2/3", 0.3638], ["Ga", "2c", 0, 0, 0.2477], ["C", "2d", "1/3", "2/3", 0.57], ["N", "2d", "1/3", "2/3", 0.9335]], "relaxed_in": "r²SCAN", "starting_structure": "a calculated one from the Open Quantum Materials Database"}, "values": {"unscreened_plasma_energy_of_free_electrons_eV": 3.91, "least_unscreened_plasma_energy_over_polarisations_eV": 1.99, "polarisation_of_plasmon_and_onset": "across c", "lowest_plasmon_eV": 17.49, "interband_onset_eV": null, "reflectance_percent": {"450 nm": 56, "550 nm": 66, "633 nm": 63, "650 nm": 63}, "permittivity_at_633_nm": {"ε1": -2.3, "ε2": 33}, "interband_ε2": {"0.5 eV": 64, "0.75 eV": 56, "1 eV": 36, "1.25 eV": 30, "1.5 eV": 38, "2 eV": 32, "3 eV": 14, "5 eV": 8.3}, "plasmonic_quality_−ε1/ε2_at_633_nm": 0.07, "colour_CIELAB": {"L*": 84, "a*": -4, "b*": 7, "C*": 8}, "sunlight_absorbed_by_an_opaque_piece_percent": 38, "daylight_through_a_10_nm_film_percent": 15, "width_of_hyperbolic_range_eV": 0.0, "absorption_of_a_small_sphere_in_water_um2_per_um3": {"400 to 700 nm": 13, "700 to 1350 nm": 3.8}, "mean_interband_ε2_from_800_to_2500_nm": 42}, "ground_state": {"method": "r²SCAN", "program": "dft", "energy_above_hull_meV_per_atom": 92, "magnetic_order": "none"}, "notes_on_the_results": {"notes": ["The free electrons' plasma energy is 3.91 eV (4.6 across c and 2.0 along c). The plasmon is given for light polarised across c, where the crystal conducts best. That polarisation's ε₁ first rises through zero at 1.21 eV, but with an ε₂ of 26 that is too damped to count as a plasmon. The lowest zero that is sharp, or has little loss, is the plasmon at 17.49 eV.", "Up to 8 eV, the mean ε₂ of the transitions between bands has local peaks of 40 at 1.6 eV and 11 at 6.2 eV. For light polarised across c, the ε₂ of the transitions between bands is already over 1 at 0.3 eV, the lowest energy that is looked at, so no onset is given. A clear window, in which it stays under 1 just above the plasmon, is looked for only where the plasmon lies under 5 eV.", "The absorption of a small sphere of it in water has no strong, clear peak between 0.5 and 5 eV, but rises to 52 μm² per μm³ by 5 eV. The sphere's plasmon needs ε₁ near −3.5 and a small ε₂.", "From 0.3 eV, the lowest energy that is looked at, to 1.21 eV, ε₁ is negative for one polarisation and positive for another, and that is the widest of several such stretches. But to count as hyperbolic it has to be larger in size than ε₂ in both, and no such range is 0.05 eV wide. Within that stretch it comes nearest at 0.56 eV, where ε is −44 + 71i across c and 38 + 61i along c."]}, "run_times": {"this_property": ["r²SCAN single point with independent-particle optics (12 atoms, 441 k-points, 143 bands, k·p interpolation between the k-points): 2.5 min on 4 vCPUs (Intel Xeon)."]}}